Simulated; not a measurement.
{"formula": "NaYTiO4", "space_group": "Pbcm", "property": "Seebeck coefficient against doping and temperature", "of": {"carriers": "holes"}, "method": {"name": "Boltzmann equation at a constant relaxation time, on r²SCAN's bands with spin–orbit coupling", "program": "The DFT code and BoltzTraP2 26.3.1", "known_error": "In our only tests with gaps over 1 eV in r²SCAN, on three oxides and TiCoSb, whose gaps reach 2.2 eV, it fell short of all 14 measured coefficients, typically by a third. Our checks add no k-points between the lines that a note describes, so a value can occasionally be off by several times what they show, above all where many bands cross near an edge, as in a supercell."}, "notes": ["Each mass is that of one parabolic band with as many holes and the same conductivity or Seebeck coefficient.", "While one sign of carrier conducts, the coefficient depends on how the relaxation time changes with energy, and not on its length. The second set of values has scattering in proportion to the density of states, which in doped crystals missed measurements by more, nearly always falling short, and sometimes had the wrong sign.", "Doping only moves the Fermi level in the static crystal's bands, which is crude at 10²¹ per cm³. Phonon drag and polarons are left out, and whether the crystal can be so doped or so heated isn't calculated.", "The remaining notes are on the crystal's structure and ground state.", "The gap in r²SCAN is typically 20 to 30% too narrow, by our tests."], "caution": "Some of these results are doubtful; see the notes after them.", "values": {"net_doping_per_cm3": [1e+18, 1e+19, 1e+20, 1e+21], "seebeck_coefficient_microvolt_per_K": {"300 K": [566, 368, 178, 94], "600 K": [743, 545, 353, 201], "900 K": [838, 639, 443, 260]}, "seebeck_coefficient_with_scattering_by_density_of_states_microvolt_per_K": {"300 K": [538, 339, 141, -47], "600 K": [643, 444, 247, 59], "900 K": [715, 517, 319, 128]}, "seebeck_coefficient_by_axis_microvolt_per_K": {"a": {"300 K": [null, null, null, 202], "600 K": [845, 647, 448, 245], "900 K": [null, null, null, null]}, "b": {"300 K": [577, 380, 196, 138], "600 K": [770, 573, 380, 220], "900 K": [855, 657, 460, 273]}, "c": {"300 K": [562, 364, 172, 75], "600 K": [732, 534, 342, 192], "900 K": [830, 632, 435, 254]}}, "conductivity_over_relaxation_time_1e18_per_ohm_m_s": {"300 K": [0.017, 0.17, 1.5, 5.6], "600 K": [0.0066, 0.065, 0.63, 4.7], "900 K": [0.0043, 0.043, 0.43, 3.9]}, "conductivity_over_relaxation_time_by_axis_1e18_per_ohm_m_s": {"a": {"300 K": [null, null, null, 0.11], "600 K": [7.7e-05, 0.00078, 0.0078, 0.081], "900 K": [null, null, null, null]}, "b": {"300 K": [0.011, 0.11, 0.98, 5.0], "600 K": [0.0053, 0.053, 0.51, 4.2], "900 K": [0.0039, 0.039, 0.39, 3.6]}, "c": {"300 K": [0.039, 0.39, 3.4, 12], "600 K": [0.014, 0.14, 1.4, 9.7], "900 K": [0.009, 0.09, 0.89, 7.9]}}, "fermi_level_below_the_valence_band_top_eV": {"300 K": [-0.12, -0.06, 0.01, 0.1], "600 K": [-0.33, -0.21, -0.09, 0.04], "900 K": [-0.57, -0.39, -0.21, -0.02]}, "conductivity_mass_in_electron_masses": {"300 K": [1.7, 1.7, 1.9, 5.1], "600 K": [4.3, 4.3, 4.5, 6.0], "900 K": [6.5, 6.5, 6.6, 7.3]}, "seebeck_mass_in_electron_masses": {"300 K": [1.7, 1.7, 1.7, 3.4], "600 K": [3.5, 3.5, 3.6, 4.8], "900 K": [4.8, 4.8, 4.9, 5.3]}, "highest_power_factor_over_relaxation_time_1e10_W_per_m_K2_s": {"300 K": 5.0, "600 K": 19, "900 K": 26}, "doping_at_that_power_factor_per_cm3": {"300 K": 1e+21, "600 K": 1e+21, "900 K": 1e+21}, "seebeck_coefficient_at_that_power_factor_microvolt_per_K": {"300 K": 94, "600 K": 201, "900 K": 260}, "with_a_coefficient_of_at_least_100_microvolt_per_K": {"highest_power_factor_over_relaxation_time_1e10_W_per_m_K2_s": {"300 K": 4.6}, "doping_at_that_power_factor_per_cm3": {"300 K": 1e+20}, "seebeck_coefficient_at_that_power_factor_microvolt_per_K": {"300 K": 178}}, "gap_of_these_bands_eV": 2.96}, "structure": {"cell": {"a": 12.363, "b": 5.375, "c": 5.243}, "sites": [["Na", "4d", 0.0865, 0.0033, 0.25], ["Y", "4d", 0.3937, 0.0248, 0.25], ["Ti", "4d", 0.2366, 0.5089, 0.25], ["O", "4c", 0.2566, 0.25, 0], ["O", "4c", 0.7113, 0.25, 0], ["O", "4d", 0.0969, 0.5482, 0.25], ["O", "4d", 0.4355, 0.4305, 0.25]], "relaxed_in": "r²SCAN", "starting_structure": "a calculated one from the Materials Project"}, "ground_state": {"method": "r²SCAN", "program": "dft", "energy_above_hull_meV_per_atom": 21, "magnetic_order": "none"}, "notes_on_the_results": {"notes": ["The bands have a gap of 2.96 eV, against a gap of 2.97 eV without spin–orbit coupling.", "The sums count the calculated bands' states within 1.2 eV of the band edges, with BoltzTraP2's limit on the Fermi function's argument (fd._FD_XMAX) set to 60. For the second set, our script finds the mean squared velocity at each energy in bins of 0.005 meV, on up to eight randomly shifted k-meshes.", "BoltzTraP2 interpolated the bands from 396 k-points that symmetry leaves distinct, and misses further points near the edges by about 1 meV. The crystal's lattice planes lie up to 12.4 Å apart, so each k-point near a band edge was put on a line of 16 across the zone, at right angles to those planes. As a check, the sums were repeated with lines of half as many, and with a Fourier series that is smoother from one line to the next, each time with other random shifts. That changes the given tables of Seebeck coefficients and conductivities by 5% or less, with a coefficient's size taken as at least 86 μV/K and at most 500. Any that it changes by over 5%, or doesn't give, is null, as is an axis's coefficient wherever its conductivity is. So is any mass or power factor that rests on one, or itself changes by over 10%, or whose best doping isn't settled.", "The values without an axis are for grains of all orientations side by side. It can conduct under 5% as well along a as it does at best, so the coefficient there is of little use.", "The highest power factor is sought among the dopings of 10¹⁷ to 10²¹ per cm³ that give the coefficient the carriers' own sign, and leave the Fermi level within 0.5 eV of the gap. At 300, 600 and 900 K it is still rising at one of those limits. At 300 K its coefficient is under 100 μV/K in size, so the carriers' own conduction of heat would leave a poor thermoelectric."]}, "run_times": {"this_property": ["r²SCAN+SOC single point with band energies, 3 runs (28 atoms, 36 k-points): from 37 s (bands at 27 k-points) to 46 s (bands at 47 k-points) on 16 vCPUs, summing to 2.0 min.", "r²SCAN+SOC single point with band energies, 2 runs (28 atoms, 36 k-points, bands at 143 k-points): 97 s to 3.3 min each on 16 vCPUs (Intel Xeon).", "BoltzTraP2, band interpolation and Boltzmann transport, 3 runs (28 atoms, 19 bands): from 16 s (215 irreducible k-points) to 19 s (396 irreducible k-points) on 4 vCPUs (AMD EPYC), summing to 53 s.", "Together these used 1.9 vCPU-hours."]}}